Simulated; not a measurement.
{"material": "amorphous Al₂Hf₂O₇ on GaAs", "family": "amorphous insulators on silicon, germanium and other cubic channels", "design": {"channel": "GaAs", "host": "Hf", "guest": "Al", "share": 0.5, "nitrogen": 0}, "what": "one cell of amorphous Al₂Hf₂O₇", "formula": "Al20Hf20O70", "method": "Quenched from the melt with the learned potential PET-MAD, which also gave the vibrations, and relaxed with its cell in r²SCAN (our DFT code). The gap with vibrations is from one snapshot, so its difference from the gap at rest is noisy. A gap is at Γ. It passes over one filled level for every 20 anions, and up to as many empty ones that are spread over fewer than ten atoms. The optical permittivity is from r²SCAN in VASP.", "check_against_measurements": {"summary": "This method failed its check, against internal photoemission from one group on 12 channels and photoemission from seven groups on silicon. Between channels, a change in the insulator's conduction edge over the channel's valence edge was 0.68 eV off (root mean square), where 0.5 was allowed and predicting no change gives 0.70. A change of insulator was 0.69 eV off for electrons, against 0.64, and 0.87 for holes, against 0.92. Without silica, both were about twice as far off as predicting no change. Against internal photoemission, the conduction edges of insulators other than silica lay 0.5 eV too low on silicon, on average, and 0.5 eV too high on germanium. Barriers for holes were 0.7 eV too high on average, and Al₂O₃'s and HfO₂'s on silicon 0.9 to 2.3 eV too high. Nine of the alloy channels weren't compared, SiGe among them. The channel's gap, which the barrier for electrons subtracts, is unchecked, as are the density, the permittivity and the bonds.", "properties": {}}, "caveats": ["By our own rule, a cell is partly crystallised if its cations' strongest Bragg peak is over half a perfect crystal's. Glassy ones have 0.15 to 0.4 of it, and some lie between.", "The hybrid's gaps of these glasses can miss those of real films by about 2 eV either way. Silica's is 9.9 eV against a measured 8.9 (Afanas'ev and Stesmans, 2000)."], "quench_ps": 14.1, "partly_crystallised": false, "density_g_cm3": 6.654, "optical_permittivity_zz": 3.589, "gap_ev": {"r2scan": 4.716, "hse06": 5.81, "dielectric_dependent_pbe0": 6.842, "dielectric_dependent_pbe0_with_vibrations": 6.461}, "cations": {"Al": {"anions_around": 4.6, "median_bond_angstrom": 1.819}, "Hf": {"anions_around": 6.3, "median_bond_angstrom": 2.101}}, "largest_force_left_ev_angstrom": 0.022, "structure_from_learned_potential": {"lattice_angstrom": [[11.009, 0.0, 0.0], [0.0, 11.009, 0.0], [0.0, 0.0, 11.009]], "sites_fractional": [["Hf", 0.6261, 0.7214, 0.8617], ["O", 0.4359, 0.7488, 0.5163], ["O", 0.5634, 0.614, 0.722], ["Hf", 0.0367, 0.3309, 0.1599], ["Al", 0.4971, 0.4981, 0.6372], ["Hf", 0.9036, 0.743, 0.6022], ["O", 0.0018, 0.2458, 0.309], ["Al", 0.3671, 0.474, 0.8909], ["Al", 0.324, 0.3226, 0.0655], ["O", 0.5106, 0.3482, 0.5668], ["Al", 0.9129, 0.77, 0.9393], ["O", 0.3918, 0.6267, 0.9227], ["O", 0.9814, 0.8026, 0.4378], ["Al", 0.5022, 0.1413, 0.1474], ["Al", 0.3965, 0.2806, 0.6633], ["Al", 0.4752, 0.314, 0.3992], ["O", 0.8811, 0.2659, 0.5972], ["O", 0.7261, 0.8748, 0.2821], ["Al", 0.093, 0.8413, 0.7802], ["O", 0.0664, 0.507, 0.1743], ["O", 0.1843, 0.7573, 0.6018], ["O", 0.8484, 0.3463, 0.1333], ["O", 0.5321, 0.7597, 0.0359], ["Hf", 0.8742, 0.2917, 0.7985], ["O", 0.24, 0.0603, 0.2755], ["O", 0.9019, 0.6073, 0.9609], ["Al", 0.136, 0.7646, 0.4211], ["O", 0.0422, 0.2113, 0.7562], ["O", 0.7561, 0.7299, 0.7087], ["O", 0.5977, 0.2342, 0.0631], ["O", 0.5367, 0.8468, 0.7538], ["O", 0.6586, 0.5733, 0.9743], ["O", 0.2514, 0.884, 0.413], ["O", 0.4504, 0.4029, 0.775], ["Hf", 0.7995, 0.517, 0.0882], ["Hf", 0.3653, 0.0591, 0.4077], ["O", 0.7649, 0.8438, 0.9104], ["O", 0.8705, 0.0552, 0.4675], ["O", 0.3844, 0.9863, 0.5871], ["O", 0.9875, 0.9817, 0.2593], ["Al", 0.9946, 0.1021, 0.3689], ["O", 0.1425, 0.504, 0.7689], ["O", 0.8993, 0.4623, 0.7257], ["O", 0.0976, 0.1249, 0.5038], ["Hf", 0.6148, 0.7361, 0.5805], ["Hf", 0.7021, 0.3005, 0.5437], ["O", 0.9961, 0.7071, 0.7865], ["O", 0.3357, 0.2263, 0.4939], ["Hf", 0.5407, 0.8565, 0.2021], ["O", 0.5417, 0.671, 0.2778], ["Al", 0.9399, 0.4336, 0.5672], ["O", 0.2412, 0.2894, 0.6908], ["O", 0.5676, 0.5658, 0.4947], ["Al", 0.1794, 0.2582, 0.5437], ["O", 0.1691, 0.695, 0.0239], ["O", 0.6569, 0.9159, 0.5556], ["Hf", 0.1764, 0.5595, 0.5947], ["O", 0.6873, 0.3139, 0.7288], ["O", 0.1824, 0.962, 0.083], ["O", 0.7646, 0.6998, 0.4704], ["O", 0.5114, 0.9631, 0.3563], ["O", 0.3497, 0.5251, 0.5804], ["O", 0.3312, 0.6028, 0.1891], ["Al", 0.9927, 0.5409, 0.8379], ["O", 0.8283, 0.0705, 0.0327], ["O", 0.9924, 0.5935, 0.5611], ["O", 0.4432, 0.4205, 0.0291], ["O", 0.2097, 0.6214, 0.4137], ["O", 0.2193, 0.2935, 0.1765], ["Al", 0.7704, 0.0073, 0.895], ["Hf", 0.697, 0.0289, 0.3898], ["Hf", 0.9594, 0.0853, 0.6346], ["Hf", 0.3931, 0.6029, 0.3847], ["O", 0.0047, 0.9051, 0.9053], ["O", 0.0048, 0.3836, 0.9114], ["Al", 0.2182, 0.1255, 0.1276], ["Hf", 0.9947, 0.9916, 0.07], ["O", 0.8423, 0.0872, 0.7723], ["Al", 0.7558, 0.2075, 0.1049], ["O", 0.8284, 0.621, 0.2392], ["Al", 0.219, 0.8995, 0.233], ["O", 0.9199, 0.8158, 0.099], ["O", 0.5558, 0.0007, 0.1088], ["O", 0.8105, 0.4479, 0.4757], ["Al", 0.3184, 0.8413, 0.5624], ["Hf", 0.3097, 0.785, 0.9819], ["O", 0.1221, 0.7658, 0.2538], ["Al", 0.139, 0.337, 0.8145], ["O", 0.2439, 0.8497, 0.829], ["O", 0.7285, 0.1399, 0.2552], ["O", 0.3573, 0.8454, 0.1724], ["O", 0.6222, 0.1367, 0.5277], ["O", 0.0967, 0.3948, 0.5311], ["O", 0.2521, 0.3646, 0.9277], ["O", 0.4671, 0.167, 0.7442], ["Hf", 0.551, 0.0111, 0.6779], ["O", 0.3642, 0.1654, 0.0608], ["O", 0.7629, 0.2756, 0.9373], ["O", 0.6277, 0.0662, 0.8493], ["Hf", 0.5893, 0.2469, 0.8722], ["Hf", 0.8882, 0.7959, 0.2762], ["Al", 0.1694, 0.6272, 0.1699], ["O", 0.6447, 0.4887, 0.1865], ["O", 0.4603, 0.1848, 0.2992], ["O", 0.6326, 0.3556, 0.3811], ["Hf", 0.6954, 0.538, 0.3629], ["O", 0.9992, 0.9076, 0.6607], ["O", 0.0685, 0.1627, 0.0674], ["O", 0.4015, 0.4362, 0.341], ["Hf", 0.5051, 0.5809, 0.1055]]}, "structure_after_r2scan": {"lattice_angstrom": [[11.229, -0.155, 0.367], [-0.155, 10.964, -0.33], [0.367, -0.33, 10.623]], "sites_fractional": [["Hf", 0.6299, 0.7179, 0.8519], ["O", 0.4237, 0.7369, 0.5284], ["O", 0.5509, 0.6187, 0.6991], ["Hf", 0.0372, 0.3412, 0.1832], ["Al", 0.4773, 0.4972, 0.6184], ["Hf", 0.9048, 0.7203, 0.5828], ["O", 0.9819, 0.2579, 0.3349], ["Al", 0.3789, 0.4855, 0.904], ["Al", 0.338, 0.3804, 0.1347], ["O", 0.4986, 0.3388, 0.555], ["Al", 0.9074, 0.7786, 0.9283], ["O", 0.4321, 0.6391, 0.9237], ["O", 0.9882, 0.7799, 0.4139], ["Al", 0.4982, 0.1513, 0.1577], ["Al", 0.3792, 0.275, 0.6781], ["Al", 0.4933, 0.3217, 0.3834], ["O", 0.8656, 0.2512, 0.5892], ["O", 0.7167, 0.8649, 0.2808], ["Al", 0.0921, 0.8236, 0.7499], ["O", 0.0775, 0.5168, 0.1721], ["O", 0.1603, 0.7392, 0.5984], ["O", 0.849, 0.3511, 0.1619], ["O", 0.5956, 0.7551, 0.0469], ["Hf", 0.8725, 0.287, 0.7931], ["O", 0.2602, 0.0494, 0.2678], ["O", 0.9013, 0.6151, 0.9587], ["Al", 0.1472, 0.7675, 0.4093], ["O", 0.0294, 0.1916, 0.7281], ["O", 0.7466, 0.7232, 0.689], ["O", 0.6169, 0.2421, 0.0967], ["O", 0.5063, 0.8553, 0.8156], ["O", 0.6648, 0.5619, 0.9425], ["O", 0.2512, 0.8885, 0.4506], ["O", 0.4202, 0.4245, 0.757], ["Hf", 0.7958, 0.4925, 0.0512], ["Hf", 0.354, 0.0482, 0.4302], ["O", 0.7687, 0.8549, 0.8996], ["O", 0.8596, 0.0232, 0.4639], ["O", 0.3915, 0.981, 0.6133], ["O", 0.9956, 0.9919, 0.2485], ["Al", 0.9807, 0.1054, 0.3723], ["O", 0.1416, 0.5238, 0.7714], ["O", 0.9024, 0.4525, 0.7188], ["O", 0.0769, 0.1093, 0.5021], ["Hf", 0.6083, 0.727, 0.5585], ["Hf", 0.6944, 0.2946, 0.5499], ["O", 0.9788, 0.7003, 0.7689], ["O", 0.3041, 0.1963, 0.5432], ["Hf", 0.547, 0.8652, 0.1968], ["O", 0.5037, 0.6908, 0.266], ["Al", 0.9408, 0.4071, 0.5523], ["O", 0.228, 0.2892, 0.7415], ["O", 0.5631, 0.5563, 0.4603], ["Al", 0.1476, 0.2287, 0.6043], ["O", 0.2043, 0.6986, 0.9933], ["O", 0.6399, 0.9072, 0.5802], ["Hf", 0.1676, 0.5439, 0.578], ["O", 0.677, 0.3184, 0.7384], ["O", 0.1921, 0.9855, 0.0548], ["O", 0.7665, 0.6926, 0.4473], ["O", 0.5063, 0.9559, 0.37], ["O", 0.3404, 0.5066, 0.5462], ["O", 0.3323, 0.5602, 0.162], ["Al", 0.9861, 0.5451, 0.8265], ["O", 0.8338, 0.0894, 0.0426], ["O", 0.9935, 0.5678, 0.5333], ["O", 0.4711, 0.4141, 0.0093], ["O", 0.2137, 0.6186, 0.3984], ["O", 0.2125, 0.3056, 0.2106], ["Al", 0.7545, 0.0185, 0.9147], ["Hf", 0.6846, 0.0133, 0.411], ["Hf", 0.9381, 0.0568, 0.6302], ["Hf", 0.3889, 0.591, 0.3727], ["O", 0.0202, 0.8993, 0.8918], ["O", 0.9994, 0.3899, 0.9109], ["Al", 0.2281, 0.1489, 0.1358], ["Hf", 0.0046, 0.0051, 0.0601], ["O", 0.8282, 0.091, 0.7837], ["Al", 0.7599, 0.2093, 0.1515], ["O", 0.8389, 0.6116, 0.2196], ["Al", 0.2373, 0.9065, 0.1829], ["O", 0.9202, 0.8279, 0.0917], ["O", 0.5613, 0.0139, 0.1133], ["O", 0.807, 0.441, 0.4849], ["Al", 0.3101, 0.8356, 0.5983], ["Hf", 0.3369, 0.7989, 0.93], ["O", 0.1658, 0.7728, 0.2368], ["Al", 0.1527, 0.383, 0.856], ["O", 0.2518, 0.8454, 0.7728], ["O", 0.738, 0.1344, 0.2933], ["O", 0.3746, 0.8513, 0.1128], ["O", 0.6193, 0.1277, 0.5577], ["O", 0.0973, 0.3698, 0.5489], ["O", 0.2509, 0.4163, 0.9749], ["O", 0.4625, 0.1856, 0.7717], ["Hf", 0.5367, 0.0167, 0.7103], ["O", 0.3757, 0.2043, 0.0814], ["O", 0.7607, 0.3319, 0.9438], ["O", 0.6199, 0.086, 0.8768], ["Hf", 0.5843, 0.2697, 0.903], ["Hf", 0.8772, 0.7864, 0.268], ["Al", 0.1874, 0.6278, 0.14], ["O", 0.6491, 0.5006, 0.1761], ["O", 0.4595, 0.1758, 0.3229], ["O", 0.6468, 0.3455, 0.3688], ["Hf", 0.7234, 0.518, 0.351], ["O", 0.9861, 0.8875, 0.6477], ["O", 0.0782, 0.1803, 0.0746], ["O", 0.4196, 0.4171, 0.2907], ["Hf", 0.5259, 0.5894, 0.0946]]}, "run_times": ["r²SCAN and HSE06 on the channel's crystal in our DFT code (8 atoms): 46 s on 16 vCPUs (Intel Xeon).", "melt, quench and vibrations of the glass with PET-MAD, 6 runs (110 atoms): 1,183 to 3,055 s each on 4 vCPUs (AMD EPYC, Intel Xeon).", "r²SCAN relaxation of the glass in our DFT code, 6 runs (110 atoms): 103 to 421 s each on 16 vCPUs (AMD EPYC, Intel Xeon).", "levels of the glass in our DFT code, once with HSE06 and twice with dielectric-dependent PBE0, 6 runs (110 atoms): 289 to 497 s each on 16 vCPUs (AMD EPYC).", "melt and quench of the insulator on the channel with PET-MAD, 10 runs (243 atoms): 482 to 1,352 s each on 16 vCPUs (AMD EPYC, Intel Xeon).", "r²SCAN relaxation of the stack in our DFT code, 10 runs (243 atoms): 328 to 723 s each on 16 vCPUs (AMD EPYC, Intel Xeon)."]}